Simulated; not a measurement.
{"property": "binding of a point defect to a dislocation", "host": "AlAs", "host_structure": "zinc-blende", "dislocation": "30° Shockley partial", "burgers_vector": "1/6⟨112⟩, 2.32 Å long", "line": "⟨110⟩", "glide_plane": "{111}", "core": "Al core", "form": "glide set, with its core atoms paired along the line", "defect": "P in place of Al", "series": ["Substitutes for Al, and its vacancy, at the 30° Shockley partial (Al core) in AlAs, by defect", "P in place of Al at the dislocations of AlAs, by dislocation"], "definition": "The defect's energy in the perfect crystal less that at its best place found at the core, each over the same cell without it, so that a positive value means attraction. The defect is defined by the atoms added and removed, and may take any shape. The main value has the Fermi level at the middle of each method's own gap, and on each side the charge that HSE06 makes stable there, among those found. The cores' own bands keep their filling. The guest has left its site and is bonded to Al, as when it changes places with a neighbour, both at the core and in the perfect crystal. No start had the guest and that neighbour far apart, which may be lower still.", "cell": "A periodic cell of 576 atoms, 16.1 Å long along the line, has two straight dislocations of opposite sign, joined by a ribbon of intrinsic stacking fault. Each lies 19 Å from the nearest other, and the cell was strained to cancel its mean stress, except along the line. The two cores are chemically unlike, and can carry opposite charges, which shifts each one's electrostatic potential. One dislocation takes the defect.", "method": "Plane-wave PAW DFT in our DFT code, at 0 K, with no vibrations or spin–orbit coupling. Every run has a cutoff of 330 eV (the middle of its fade, and below the program's default for many elements), with our DFT code's larger frozen core for As, and Gaussian smearing of 0.01 eV. r²SCAN relaxed the structures, at its own lattice. The values in HSE06 and a dielectric-dependent r²SCAN hybrid (12.1% exact exchange, which is 1/ε∞ in r²SCAN) are single points on those. Each supercell's energy follows our DFT code's search for lower electronic states, magnetic ones included. The reference is a perfect supercell of 576 atoms with the same length along the line. Forces are under 0.02 eV/Å, at the k-point (¼, ¼, ¼). Charged cells have Kumagai and Oba's correction, with r²SCAN's static permittivity (a mean of 10.3), and the two cells are aligned by the potential at the atoms farthest from the cores. A charge counts only where our own test finds its carriers bound to the defect, and not spread through the cell or along a core. A carrier that only a hybrid's own relaxation would trap is missed.", "search": "At the core the learned potential PET-MAD made 62 relaxations, from unlike sites and from random leaps. At each charge of the main search another learned potential relaxed 42 starts. DFT relaxed 28 structures: the lowest of those and some sites picked for their strain or bonding, and at other charges its own lowest and some with a bond opened, and some in which the guest had changed places with a neighbour, on selected bonds only. The perfect crystal was searched likewise, with 18 in DFT, some from such a change of places.", "known_errors": "This kind of calculation missed its small check against measurements. In Si, r²SCAN binds neutral O 44% and neutral B 90% more strongly than measured, and neutral Au 53% more weakly, though measurements average over sites. A weaker check of sites, mostly against images of nitride alloys, passed with 9 of 10: in eight cases in GaN, AlN and diamond (four from one experiment) r²SCAN puts the solute on the observed side of the core, as its size alone would, and in GaN it picks the dislocation that gathers more Al, but not the one that gathers more Mg. Binding energies in other hosts, and the charge levels, are unchecked. In 15 repeats, a cell with 1.8 times the atoms changed r²SCAN's binding by 0.025 eV (3%) on average, and by up to 0.08 eV (20%) for a charged dopant in GaAs. In 5, a longer line changed it by 0.016 eV (1%) on average. In 29 random cases, two searches from different seeds, one twice as wide and neither with exchanges of atoms, gave main values within 0.05 eV in 25. For a vacancy and an interstitial in SiC they differed by 0.6 and 0.7 eV (19 and 66%). In 6 cases the energy at some charge differed by over 0.1 eV, so the other charges and the levels are less sure. On 67 bindings in 14 semiconductors, r²SCAN in VASP differed by 0.024 eV (2%) on average, and at most by 0.18 eV (43%), for Cu in InP. That leaves out five in which VASP ended in another spin state, and those in which it gave no value. In 58 tests of r²SCAN, PBEsol and RPBE on small cells, these settings gave forces within 0.5% of those at 600 eV with the default cores.", "doubts": ["A charged defect's binding here includes the electrostatic potential of a charged line, which depends on the distance to the other core, and in a real crystal on its screening."], "charge": {"at_the_core": 2, "in_the_perfect_crystal": 1}, "binding_energy_eV": {"r²SCAN": 1.76, "HSE06": 1.88, "dielectric-dependent r²SCAN hybrid": 1.89}, "agreement": "All find attraction. They span 0.13 eV, or 7% of their mean size.", "by_charge": {"+3": {"r²SCAN at the core": "1 As + 3 Al at 2.36–2.43 Å, 1.0 μB, but not stable while the clean core is neutral, so the core itself may hold these carriers", "r²SCAN in the perfect crystal": "not calculated"}, "+2": {"r²SCAN at the core": "1 As + 3 Al at 2.36–2.42 Å, 0.0 μB", "r²SCAN in the perfect crystal": "1 As + 3 Al at 2.39–2.46 Å, 0.0 μB", "binding_eV": {"r²SCAN": 2.33, "HSE06": 2.29}}, "+1": {"r²SCAN at the core": "1 As + 3 Al at 2.37–2.42 Å, 1.0 μB", "r²SCAN in the perfect crystal": "3 Al + 1 As at 2.41–2.49 Å, 1.0 μB", "binding_eV": {"r²SCAN": 1.81, "HSE06": 1.79}}, "0": {"r²SCAN at the core": "1 As + 3 Al at 2.34–2.44 Å, 0.0 μB", "r²SCAN in the perfect crystal": "3 Al + 1 As at 2.36–2.58 Å, 0.0 μB", "binding_eV": {"r²SCAN": 1.35, "HSE06": 1.39}}, "−1": {"r²SCAN at the core": "not calculated", "r²SCAN in the perfect crystal": "3 As at 2.43–2.44 Å, 1.0 μB, and metastable, as freeing carriers to a band gains 0.55 eV"}, "−2": {"r²SCAN at the core": "not calculated", "r²SCAN in the perfect crystal": "3 As at 2.48–2.51 Å, 0.0 μB, and metastable, as freeing carriers to a band gains 0.85 eV"}}, "charge_levels": {"about": "Transitions between the charges that count, in eV above the perfect crystal's valence edge, so with no shallow, hydrogen-like ones. HSE06 has only the charges that r²SCAN makes stable, or nearly so, in or near its gap, at the core or in the crystal. The core's are given only within the window in which the clean core stays neutral, as judged by the clean array's bands and by opening a bond to trap two carriers.", "r²SCAN": {"crystal's_gap": 1.81, "in_the_perfect_crystal": {"+2/+1": 0.33, "+1/0": 0.8}, "window": [0.69, 1.4], "at_the_core": {"+2/+1": 0.85, "+1/0": 1.25}, "binding_eV_with_the_Fermi_level_at_the_window's_ends": [1.97, 1.35]}, "HSE06": {"crystal's_gap": 2.09, "in_the_perfect_crystal": {"+2/+1": 0.63, "+1/0": 1.05}, "window": [0.86, 1.83], "at_the_core": {"+2/+1": 1.13, "+1/0": 1.45}, "binding_eV_with_the_Fermi_level_at_the_window's_ends": [2.06, 1.39]}}, "by_place": {"about": "r²SCAN's binding at each unlike place that it relaxed, with the charge 0 there and in the perfect crystal. It leaves out 1 where the defect didn't hold that charge or the other dislocation changed, which may be lower. In the crystal the guest has changed places with a neighbour, so a place where it has kept its site is omitted, unless that is the best. Where the guest has left its site, x and y are its own, and the volume is that site's.", "columns": ["x from the core's middle (Å)", "y", "the clean site's volume (% over the crystal's)", "nearest atoms", "binding (eV)"], "rows": [[-2.2, -0.4, 1.9, "1 As + 3 Al at 2.34–2.44 Å", 1.35], [2.4, -0.6, 1.9, "3 Al at 2.28–2.35 Å", 1.34], [-2.2, -0.5, 0.9, "3 Al at 2.28–2.35 Å", 1.26]]}, "structures_in_r²SCAN": {"about": "Of the main states. Atoms are given in Å from the guest, with z along the line, and at the core y normal to {111}. The crystal's nearest neighbours are 2.46 Å apart. A Löwdin charge depends on its basis, and suits only a comparison of the two places.", "clean_core": {"period_ang": 8.03, "in_8.03_ang_of_line": {"rings_of_3_4_5_or_7_atoms": {"5": 3}, "atoms_without_their_four_usual_neighbours": {"Al bonded to 1 Al and 3 As": 2}}, "shortest_and_longest_bonds_ang": {"Al–As": [2.41, 2.56], "Al–Al": [2.59, 2.59]}, "least_and_greatest_bond_angle_deg": [87, 128]}, "at_the_core": {"ang_from_the_core's_middle": 2.9, "side": "the extra half-plane's (compressed)", "clean_site's_Voronoi_volume_percent_over_the_crystal's": 1.9, "clean_site's_neighbours": {"Al": 1, "As": 3}, "electron's_potential_energy_at_the_clean_site_over_the_far_atoms'_eV": 0.93, "nearest_atoms": "1 As + 3 Al at 2.36–2.42 Å", "ang_off_its_site": 2.42, "host_atoms_that_moved_over_0.3_bonds": 1, "Lowdin_charge_e": -0.18, "moment_added_to_the_cell_muB": 0.0, "charge_correction_eV": 0.27, "shape": "The guest has left its site and is bonded to Al, as when it changes places with a neighbour. The clean site is the one that it has left.", "atoms": ["P 0.00 0.00 0.00", "As 0.03 -2.26 0.67", "Al -1.09 0.70 -2.03", "Al 2.30 0.72 -0.19", "Al -1.12 0.83 1.98", "As -3.37 -0.10 -1.87", "As 3.44 -0.13 1.78", "As -1.09 3.15 -2.01", "As 2.34 3.16 -0.16", "As 2.00 -3.37 -0.39", "As 0.06 0.02 3.94", "As -1.12 3.25 1.97", "As -3.36 -0.12 2.14", "As -2.11 -3.38 0.26", "As 0.06 -0.02 -4.05", "As 3.42 -0.09 -2.24", "Al 0.07 -2.32 3.41"]}, "in_the_perfect_crystal": {"nearest_atoms": "3 Al + 1 As at 2.41–2.49 Å", "ang_off_its_site": 2.55, "host_atoms_that_moved_over_0.3_bonds": 1, "Lowdin_charge_e": -0.22, "moment_added_to_the_cell_muB": 1.0, "guest's_Hirshfeld_moment_muB": 0.16, "charge_correction_eV": 0.07, "shape": "The guest has left its site and is bonded to Al, as when it changes places with a neighbour.", "atoms": ["P 0.00 0.00 0.00", "Al -1.15 0.73 -1.99", "Al -1.15 0.73 1.99", "Al 2.30 0.73 0.00", "As 0.00 -2.49 0.00", "As -1.15 3.18 -2.00", "As -1.15 3.18 2.00", "As 2.31 3.18 0.00", "As -3.47 -0.08 -2.00", "As -3.47 -0.08 2.00", "As 3.47 -0.08 -2.00", "As 3.47 -0.08 2.00", "As 0.00 -0.08 -4.01", "As 0.00 -0.08 4.01", "As -2.38 -3.40 0.00", "As 1.20 -3.40 -2.07", "As 1.20 -3.40 2.07"]}}, "run_times": ["r²SCAN relaxation of the host alone in the dipole's cell, with a search for lower electronic states, in our DFT code (576 atoms): 28 s on one H100.", "a search of a defect's sites and shapes, with the learned potential PET-MAD, 2 runs (576 atoms): 139 to 149 s each on 16 vCPUs (Intel Xeon).", "r²SCAN relaxation of the defect in the dipole's cell, with a search for lower electronic states, in our DFT code, 28 runs (576 atoms): 27 to 93 s each on one H100.", "relaxations with a learned potential, and not DFT, 10 runs (576 atoms): 4 to 10 s each on one shared H100.", "r²SCAN relaxation of the host after the guest has left, in the dipole's cell, with a search for lower electronic states, in our DFT code, 4 runs (576 atoms): 28 to 39 s each on one H100.", "HSE06 single point of the defect in the dipole's cell, with a search for lower electronic states, in our DFT code, 4 runs (576 atoms): 48 to 52 s each on one H100.", "HSE06 single point of the host alone in the dipole's cell, with a search for lower electronic states, in our DFT code (576 atoms): 48 s on one H100.", "r²SCAN relaxation of carriers that the clean core traps, in the dipole's cell, with a search for lower electronic states, in our DFT code, 2 runs (576 atoms): 27 to 141 s each on one H100.", "HSE06 single point of carriers that the clean core traps, in the dipole's cell, with a search for lower electronic states, in our DFT code (576 atoms): 49 s on one H100.", "dielectric-dependent r²SCAN hybrid single point of the defect in the dipole's cell, with a search for lower electronic states, in our DFT code (576 atoms): 68 s on one H100.", "dielectric-dependent r²SCAN hybrid single point of the host alone in the dipole's cell, with a search for lower electronic states, in our DFT code (576 atoms): 67 s on one H100.", "r²SCAN relaxation of the host alone in the perfect supercell, with a search for lower electronic states, in our DFT code (576 atoms): 24 s on one H100.", "r²SCAN relaxation of the defect in the perfect supercell, with a search for lower electronic states, in our DFT code, 18 runs (576 atoms): 27 to 111 s each on one H100.", "HSE06 single point of the defect in the perfect supercell, with a search for lower electronic states, in our DFT code, 3 runs (576 atoms): 47 to 52 s each on one H100.", "HSE06 single point of the host alone in the perfect supercell, with a search for lower electronic states, in our DFT code (576 atoms): 50 s on one H100.", "dielectric-dependent r²SCAN hybrid single point of the defect in the perfect supercell, with a search for lower electronic states, in our DFT code (576 atoms): 72 s on one H100.", "dielectric-dependent r²SCAN hybrid single point of the host alone in the perfect supercell, with a search for lower electronic states, in our DFT code (576 atoms): 72 s on one H100."]}